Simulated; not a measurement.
{"formula": "Gd5Ru19P12", "space_group": "P-62m", "property": "Mössbauer parameters", "of": {"nucleus": "99Ru"}, "method": {"name": "r²SCAN", "program": "dft", "known_error": "In our tests its isomer shifts missed 11 measured ones by 0.06 mm/s on average, of a range of 1.9."}, "notes": ["The parameters are for atoms at rest. Velocities are for the γ ray of 89.4 keV. The coupling is eQVzz, for the excited level's tabulated quadrupole moment Q of +231 mb (Stone, IAEA, INDC(NDS)-0833, 2021). A site's number counts its element's sites in the structure's order.", "The hyperfine field rests on the calculated magnetic order, leaves out its orbital and dipolar parts, which can be as large, and isn't given as a value. In our tests on two oxides, with parallel spins, it was 0.9 and 2.9 times the measured one.", "The isomer shift is against Ru metal, from the density at the nucleus by a straight line that is fitted to the measured shifts of 11 sites. Four of those are complex ions, which we calculated in salts of our own choice. We haven't compared this nucleus's calculated couplings with measured ones.", "Spin–orbit coupling is left out, which can move the gradients at and beside Gd. In our tests it moved some heavy elements' by next to nothing, and Bi's in Bi₂Se₃ by over half.", "The gradients are those of the magnetic state, whose order, uneven filling of the orbitals or slight distortion can give a site a gradient or an asymmetry that the structure's symmetry forbids.", "The remaining notes are on the crystal's structure and ground state.", "r²SCAN can choose the wrong magnetic order in a metal."], "caution": "The crystal's structure or ground state is in some doubt; see the notes after the results.", "values": {"sites": {"Ru1": {"isomer_shift_mm_per_s": -0.08, "quadrupole_coupling_mm_per_s": 1.23, "Vzz_1e21_V_per_m2": 15.9, "asymmetry": 0, "Vzz_axis": "along c", "contact_hyperfine_field_T": null}, "Ru2": {"isomer_shift_mm_per_s": -0.64, "quadrupole_coupling_mm_per_s": -0.7, "Vzz_1e21_V_per_m2": -9.01, "asymmetry": 0.68, "Vzz_axis": "at right angles to c (towards a neighbouring P)", "contact_hyperfine_field_T": null}, "Ru3": {"isomer_shift_mm_per_s": -0.29, "quadrupole_coupling_mm_per_s": 0.33, "Vzz_1e21_V_per_m2": 4.2, "asymmetry": 0.38, "Vzz_axis": "at right angles to c", "contact_hyperfine_field_T": null}, "Ru4": {"isomer_shift_mm_per_s": -0.37, "quadrupole_coupling_mm_per_s": 0.41, "Vzz_1e21_V_per_m2": 5.24, "asymmetry": 0.01, "Vzz_axis": "at right angles to c", "contact_hyperfine_field_T": null}, "Ru5": {"isomer_shift_mm_per_s": -0.39, "quadrupole_coupling_mm_per_s": 0.25, "Vzz_1e21_V_per_m2": 3.26, "asymmetry": 0.57, "Vzz_axis": "at right angles to c", "contact_hyperfine_field_T": null}}, "mean_isomer_shift_mm_per_s": -0.39}, "structure": {"cell": {"a": 12.477, "c": 3.973}, "sites": [["Gd", "2c", "1/3", "2/3", 0], ["Gd", "3g", 0.1835, 0, 0.5], ["Ru", "1a", 0, 0, 0], ["Ru", "3f", 0.5548, 0, 0], ["Ru", "3g", 0.7163, 0, 0.5], ["Ru", "6j", 0.185, 0.8072, 0], ["Ru", "6k", 0.1251, 0.4922, 0.5], ["P", "3f", 0.3739, 0, 0], ["P", "3f", 0.8141, 0, 0], ["P", "6k", 0.1716, 0.6949, 0.5]], "relaxed_in": "r²SCAN", "starting_structure": "a calculated one from the Materials Project"}, "ground_state": {"method": "r²SCAN", "program": "dft", "energy_above_hull_meV_per_atom": 0, "magnetic_order": "ferrimagnetic", "kind_of_order_is_decided_in_this_method": false}, "notes_on_the_results": {"notes": ["At Ru1 the calculation gives a contact hyperfine field of −8.6 T, counted as positive along the crystal's net spin moment.", "At Ru2 the calculation gives a contact hyperfine field of +0.5 T, counted as positive along the crystal's net spin moment.", "At Ru3 the calculation gives a contact hyperfine field of −0.4 T, counted as positive along the crystal's net spin moment.", "At Ru4 the calculation gives a contact hyperfine field of +0.3 T, counted as positive along the crystal's net spin moment.", "At Ru5 the calculation gives a contact hyperfine field of +0.8 T, counted as positive along the crystal's net spin moment.", "By Löwdin's projections, Ru1's d orbitals hold 7.63 electrons, and dxy + dx²−y² − (dxz + dyz)/2 − dz² is −0.22, with z along the axis of Vzz; Ru2's d orbitals hold 7.40 electrons, and dxy + dx²−y² − (dxz + dyz)/2 − dz² is −0.01, with z along the axis of Vzz; Ru4's d orbitals hold 7.48 electrons, and dxy + dx²−y² − (dxz + dyz)/2 − dz² is −0.13, with z along the axis of Vzz. These counts move charge from anions to cations, so they compare only between sites with like neighbours, and to about 0.03 electron. A positive imbalance makes Vzz more positive, but uneven p orbitals, which aren't counted, often outweigh it.", "The remaining notes are on the crystal's structure and ground state.", "The magnetic order is undecided, since the lowest states are too close to rank with confidence."]}, "run_times": {"this_property": ["r²SCAN single point with electric field gradients, with its SCF unconverged (36 atoms, 325 k-points, spin-polarised): 51 min on 16 vCPUs (Intel Xeon).", "r²SCAN single point with electric field gradients, 2 runs (36 atoms, spin-polarised): 18 min (325 k-points) and 18 min (176 k-points) on 16 vCPUs (Intel Xeon).", "r²SCAN single point with electric field gradients (36 atoms, 176 k-points, spin-polarised): 13 min on 32 vCPUs (Intel Xeon).", "r²SCAN single point, with its SCF unconverged (36 atoms, 224 k-points, spin-polarised): 28 min on 16 vCPUs (Intel Xeon).", "r²SCAN single point (36 atoms, 224 k-points, spin-polarised): 15 min on 32 vCPUs (Intel Xeon).", "Together these used 46 vCPU-hours."]}}